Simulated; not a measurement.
{"formula": "Na5Co3F14", "space_group": "P2_1/c", "property": "lattice thermal conductivity", "of": {"temperature_K": 300}, "method": {"name": "harmonic phonons by finite displacements in r²SCAN+U", "program": "Our DFT code for the forces and phonopy 4.13 for the interpolation, with our own scripts for the force constants and sums", "known_error": "In our tests of r²SCAN, 11 of 136 crystals with a measured structure had an imaginary mode, and in 7 crystals whose lowest mode was at 20i to 73i cm⁻¹, VASP's lay within 9 cm⁻¹ of it."}, "notes": ["Wavevectors q are in the reciprocal axes of the conventional cell.", "The remaining notes are on the crystal's structure and ground state.", "In our tests on five chlorides and bromides, the gap in r²SCAN with a U was up to 1.5 eV too narrow. We have tested no fluoride, whose gap may be several eV too narrow.", "r²SCAN+U can choose the wrong magnetic order, or give one to a crystal that really has none.", "With a U, an order of the d orbitals can distort a crystal far more than it really does."], "caution": "Some of these results are doubtful; see the notes after them.", "structure": {"cell": {"a": 7.352, "b": 7.282, "c": 12.51, "beta": 125.81}, "sites": [["Na", "2a", 0, 0, 0], ["Na", "4e", 0.0017, 0.1907, 0.75], ["Na", "4e", 0.4642, 0.7348, 0.2221], ["Co", "2b", 0.5, 0, 0], ["Co", "2c", 0, 0, 0.5], ["Co", "2d", 0.5, 0, 0.5], ["F", "4e", 0.0795, 0.7202, 0.1062], ["F", "4e", 0.1879, 0.1472, 0.646], ["F", "4e", 0.1881, 0.5642, 0.3725], ["F", "4e", 0.2295, 0.5721, 0.978], ["F", "4e", 0.3702, 0.5618, 0.8272], ["F", "4e", 0.3912, 0.2486, 0.4339], ["F", "4e", 0.4195, 0.0194, 0.1168]], "relaxed_in": "r²SCAN+U (U = 2.3 eV on Co)", "starting_structure": "a calculated one from the Materials Cloud three-dimensional crystals database, as copied in the data set Massive Atomic Diversity"}, "values": {"conductivity_W_per_m_K": null}, "ground_state": {"method": "r²SCAN+U", "program": "our DFT code", "energy_above_hull_meV_per_atom": 4, "magnetic_order": "ferrimagnetic"}, "notes_on_the_results": {"notes": ["No conductivity was calculated, since the Boltzmann equation needs every phonon to be real.", "There are imaginary modes at 6 of the 8 wavevectors that were calculated. The lowest calculated mode is 34i cm⁻¹ at q = (1/2, 1/2, 0). It has 71% of its kinetic energy on Na and 28% on F. Na moves furthest. So the crystal would distort at 0 K, unless zero-point motion prevents it. Heat can make such a structure stable, which harmonic phonons can't show.", "Its d or f orbitals are ordered, and how its modes split depends on which of their states the search found.", "The remaining notes are on the crystal's structure and ground state.", "The crystal's relaxation moved far from the starting structure.", "The crystal's relaxation began in space group P4/mnc with 44 atoms in the primitive cell, and didn't keep that symmetry."]}, "run_times": {"this_property": ["Our DFT code, r²SCAN+U single point, 311 runs (spin-polarised): from 61 s (44 atoms, 64 k-points) to 7.0 min (88 atoms, 32 k-points) on 16 vCPUs (AMD EPYC), summing to 20 h.", "Our DFT code, PBEsol+U single point, 3 runs (44 atoms, spin-polarised): from 14 s (24 k-points) to 37 s (72 k-points) on 16 vCPUs (AMD EPYC), summing to 74 s.", "Our DFT code, PBEsol+U search for the lowest filling of the orbitals (44 atoms, 4 k-points, spin-polarised, light settings): 5.3 min on 4 vCPUs (AMD EPYC).", "Our DFT code, PBEsol+U relaxation (44 atoms, 24 k-points, spin-polarised, 8 steps): 53 s on 16 vCPUs (AMD EPYC).", "Our DFT code, PBEsol+U single point with band energies, 2 runs (44 atoms, 72 k-points, spin-polarised): 35 s (bands at 5 k-points) and 61 s (bands at 56 k-points) on 16 vCPUs (AMD EPYC).", "Our DFT code, PBEsol+U DFPT permittivity and Born charges with their ground state (44 atoms, 36 k-points, further k-points of its own for the field's response, spin-polarised): 15 min on 16 vCPUs (AMD EPYC).", "phonopy, phonon spectrum and thermal properties from given force constants (44 atoms): 20 s on 4 vCPUs (AMD EPYC).", "phonopy, phonon density of states from given force constants (44 atoms): 7 s on 4 vCPUs (AMD EPYC).", "Together these used 329 vCPU-hours."]}}